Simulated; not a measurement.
{"formula": "CrV2MoO6", "space_group": "R3", "property": "phonon spectrum", "method": {"name": "harmonic phonons by finite displacements in r²SCAN+U", "program": "Our DFT code for the forces and phonopy 4.13 for the interpolation, with our own scripts for the force constants and sums", "known_error": "In our tests of r²SCAN on magnetic insulators, mostly with a U, the highest optical frequency at Γ, without any longitudinal shift, was typically 1% from the measured one and at worst 35% (17 crystals), and the entropy, which lacks the spins' part, up to 22% too low (4)."}, "notes": ["The force constants are from frozen waves at 4 distinct wavevectors, on a superlattice that is at least 10 Å across.", "The LO–TO splitting is from Born charges and ε∞ found by perturbation theory in our DFT code with PBEsol+U, on the crystal as relaxed in PBEsol+U, with a U of 2.8 eV on Cr, 4.38 eV on Mo and 2.4 eV on V, so the longitudinal modes and the highest frequency are less sure than the rest.", "The optical frequencies at Γ are without the shift of the longitudinal modes.", "The sums over the modes are given whether or not the crystal survives to each temperature, and leave out anharmonicity, thermal expansion and the spins' part.", "An instability between the calculated wavevectors could be missed, as could a weak one to a uniform strain.", "The Debye temperature is that of a Debye spectrum with the same mean frequency, and can lie far from the usual one, which rests on the sound waves.", "The dispersion's lines are in the reciprocal axes of the conventional cell, and run from Γ up to the wave that doubles the primitive cell. A point with * is interpolated, which is least sure for the lowest branches, and can make a real mode imaginary. At ζ = 0 the longitudinal modes have their shift for that direction.", "Wavevectors q are in the reciprocal axes of the conventional cell.", "The remaining notes are on the crystal's structure and ground state.", "In r²SCAN+U, our DFT code puts Mo₂O₃, of which our lists have no measured sample, 0.2 eV per Mo below a mixture of Mo and MoO₂, with the metal at its fitted energy. VASP, whose U acts on other orbitals, puts it 0.1 eV above. So the energy of a reaction in which trivalent Mo changes its valence is unsure by a few tenths of an eV per Mo, which can bear on the energy above the hull.", "The gap in r²SCAN+U may be too narrow, but a U on Mo or W can also open a gap in a crystal that is really a metal.", "r²SCAN+U can choose the wrong magnetic order, or give one to a crystal that really has none."], "values": {"has_imaginary_modes": false, "highest_frequency_cm-1": 674, "optical_frequencies_at_gamma_cm-1": [213, 219, 219, 259, 277, 277, 309, 309, 344, 344, 353, 367, 367, 395, 415, 451, 451, 477, 477, 502, 505, 563, 563, 587, 587, 592, 656], "highest_longitudinal_frequency_at_gamma_cm-1": 666, "frequencies_at_zone_boundary_cm-1": {"q = (0, 1/2, 1)": [121, 151, 168, 196, 206, 212, 218, 236, 258, 280, 317, 335, 354, 364, 377, 388, 406, 409, 437, 476, 486, 498, 522, 537, 539, 545, 601, 615, 638, 659], "q = (1/2, 0, 1/2)": [139, 148, 155, 176, 194, 218, 261, 267, 282, 285, 316, 326, 342, 354, 363, 383, 395, 412, 440, 448, 466, 490, 529, 544, 545, 568, 607, 616, 652, 658], "q = (0, 0, 3/2)": [143, 143, 155, 155, 189, 228, 260, 266, 266, 295, 318, 318, 348, 348, 384, 384, 385, 397, 454, 454, 463, 463, 556, 561, 561, 563, 592, 592, 664, 674]}, "dispersion_cm-1": {"(ζ, 0, 0)": {"ζ = 0": [0, 0, 0, 213, 219, 222, 259, 277, 280, 309, 311, 344, 344, 353, 367, 369, 395, 415, 451, 451, 477, 502, 505, 544, 563, 578, 587, 592, 656, 666], "ζ = 3/4*": [116, 127, 178, 189, 204, 212, 225, 258, 269, 305, 318, 322, 344, 362, 368, 378, 401, 411, 451, 456, 465, 485, 528, 546, 559, 573, 588, 605, 657, 663], "ζ = 3/2": [121, 151, 168, 196, 206, 212, 218, 236, 258, 280, 317, 335, 354, 364, 377, 388, 406, 409, 437, 476, 486, 498, 522, 537, 539, 545, 601, 615, 638, 659]}, "(ζ, ζ, 0)": {"ζ = 0": [0, 0, 0, 213, 219, 222, 259, 277, 280, 309, 311, 344, 344, 353, 367, 369, 395, 415, 451, 451, 477, 502, 505, 544, 563, 578, 587, 592, 656, 666], "ζ = 1/3*": [139, 155, 168, 179, 188, 215, 224, 256, 282, 296, 311, 334, 342, 359, 365, 386, 403, 416, 443, 451, 482, 503, 514, 530, 542, 559, 607, 622, 643, 656], "ζ = 1/2": [121, 151, 168, 196, 206, 212, 218, 236, 258, 280, 317, 335, 354, 364, 377, 388, 406, 409, 437, 476, 486, 498, 522, 537, 539, 545, 601, 615, 638, 659]}, "(0, 0, ζ)": {"ζ = 0": [0, 0, 0, 213, 219, 219, 265, 277, 277, 309, 309, 344, 344, 367, 367, 373, 399, 419, 451, 451, 477, 477, 505, 563, 563, 587, 587, 592, 653, 656], "ζ = 3/4*": [79, 79, 132, 198, 213, 214, 249, 257, 270, 325, 327, 334, 346, 347, 372, 380, 384, 414, 448, 451, 472, 472, 527, 562, 563, 580, 587, 592, 658, 668], "ζ = 3/2": [143, 143, 155, 155, 189, 228, 260, 266, 266, 295, 318, 318, 348, 348, 384, 384, 385, 397, 454, 454, 463, 463, 556, 561, 561, 563, 592, 592, 664, 674]}}, "density_of_states": {"bin_width_cm-1": 40, "percent_of_modes": [0, 1, 2, 5, 8, 8, 7, 6, 10, 9, 6, 9, 5, 10, 5, 4, 7]}, "mean_frequency_cm-1": 385, "mean_frequency_by_element_cm-1": {"Cr": 308, "V": 283, "Mo": 224, "O": 459}, "debye_temperature_of_the_mean_frequency_K": 738, "widest_gap_cm-1": 17, "branch_groups": [{"branches": 18, "range_cm-1": [0, 419], "kinetic_energy_percent": {"O": 40, "V": 31, "Mo": 15, "Cr": 15}}, {"branches": 10, "range_cm-1": [436, 627], "kinetic_energy_percent": {"O": 91}}, {"branches": 2, "range_cm-1": [638, 674], "kinetic_energy_percent": {"O": 91}}], "zero_point_energy_meV_per_atom": 71.6, "vibrational_free_energy_meV_per_atom": {"50 K": 72, "100 K": 71, "200 K": 65, "298 K": 52, "600 K": -22, "1000 K": -175}, "vibrational_entropy_J_per_K_mol_atoms": {"50 K": 0.4, "100 K": 2.5, "200 K": 9.2, "298 K": 15.7, "600 K": 30.5, "1000 K": 42.6}, "isochoric_heat_capacity_J_per_K_mol_atoms": {"50 K": 1.2, "100 K": 5.6, "200 K": 14.0, "298 K": 18.6, "600 K": 23.0, "1000 K": 24.2}, "isochoric_specific_heat_at_298_K_J_per_g_K": 0.536, "mean_on_site_force_constant_N_per_m": {"Cr": 334, "V": 277, "Mo": 356, "O": 215}, "rms_displacement_along_one_axis_at_298_K_Å": {"Cr": 0.056, "V": 0.059, "Mo": 0.055, "O": 0.069}, "rms_displacement_along_one_axis_at_0_K_Å": {"Cr": 0.036, "V": 0.037, "Mo": 0.031, "O": 0.052}, "rms_displacement_by_axis_at_298_K_Å": {"Cr": {"c": 0.057, "perpendicular to c": 0.055}, "V": {"c": 0.06, "perpendicular to c": 0.058}, "Mo": {"c": 0.056, "perpendicular to c": 0.054}, "O": {"c": 0.072, "perpendicular to c": 0.067}}}, "structure": {"cell": {"a": 5.084, "c": 14.056}, "sites": [["Cr", "3a", 0, 0, 0], ["V", "3a", 0, 0, 0.1971], ["V", "3a", 0, 0, 0.6958], ["Mo", "3a", 0, 0, 0.4992], ["O", "9b", 0.0176, 0.3495, 0.2661], ["O", "9b", 0.0423, 0.6806, 0.7618]], "relaxed_in": "r²SCAN+U (U = 1 eV on Cr, 1 eV on V and 2.7 eV on Mo)", "starting_structure": "a calculated one from the Alexandria database"}, "ground_state": {"method": "r²SCAN+U", "program": "our DFT code", "energy_above_hull_meV_per_atom": 15, "magnetic_order": "antiferromagnetic"}, "notes_on_the_results": {"notes": ["The zone's boundary is listed only where a wave doubles the cell. The softest mode there has 36% of its kinetic energy on Mo, 30% on V, 23% on O and 11% on Cr.", "The forces are those of its calculated antiferromagnetic order at 0 K."]}, "run_times": {"this_property": ["Our DFT code, r²SCAN+U single point, 93 runs (spin-polarised): from 12 s (20 atoms, 108 k-points) to 65 s (40 atoms, 54 k-points) on 16 vCPUs (AMD EPYC), summing to 69 min.", "Our DFT code, PBEsol+U single point, 4 runs (20 atoms, spin-polarised): from 7 s (32 k-points, light settings) to 15 s (49 k-points) on 4 vCPUs (AMD EPYC), summing to 44 s.", "Our DFT code, PBEsol+U single point (20 atoms, 242 k-points, spin-polarised): 17 s on 16 vCPUs (AMD EPYC).", "Our DFT code, PBEsol+U search for the lowest filling of the orbitals, 2 runs (20 atoms, 16 k-points, spin-polarised, light settings): 7 to 48 s each on 4 vCPUs (AMD EPYC).", "Our DFT code, PBEsol+U relaxation (20 atoms, 49 k-points, spin-polarised, 6 steps): 13 s on 16 vCPUs (AMD EPYC).", "Our DFT code, PBEsol+U single point with band energies, 3 runs (20 atoms, 242 k-points, spin-polarised): from 16 s (bands at 7 k-points) to 21 s (bands at 48 k-points) on 16 vCPUs (AMD EPYC), summing to 54 s.", "Our DFT code, PBEsol+U DFPT permittivity and Born charges with their ground state (20 atoms, 108 k-points, further k-points of its own for the field's response, spin-polarised): 52 s on 16 vCPUs (AMD EPYC).", "phonopy, phonon spectrum and thermal properties from given force constants (10 atoms): 6 s on 4 vCPUs (AMD EPYC).", "phonopy, phonon density of states from given force constants (10 atoms): 3 s on 4 vCPUs (AMD EPYC).", "phonopy, phonon dispersion from given force constants (10 atoms): 2 s on 4 vCPUs (AMD EPYC).", "Together these used 19 vCPU-hours."]}}